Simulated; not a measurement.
{"formula": "BaCaGe", "space_group": "Pnma", "property": "Seebeck coefficient against doping and temperature", "of": {"carriers": "holes"}, "method": {"name": "Boltzmann equation at a constant relaxation time, on HSE06's bands with spin–orbit coupling, as our own script fitted them to its levels and r²SCAN's", "program": "The DFT code and BoltzTraP2 26.3.1", "known_error": "In our tests on 16 doped crystals with gaps under 1 eV in r²SCAN, it missed 66 measured coefficients by 20 μV/K in the median, and nine in ten by under 70. Our checks add no k-points between the lines that a note describes, so a value can occasionally be off by several times what they show, above all where many bands cross near an edge, as in a supercell."}, "notes": ["Each mass is that of one parabolic band with as many holes and the same conductivity or Seebeck coefficient. Those are of the holes alone, and count the undoped crystal's own among them.", "The values without an axis are for grains of all orientations side by side.", "While one sign of carrier conducts, the coefficient depends on how the relaxation time changes with energy, and not on its length. The second set of values has scattering in proportion to the density of states, which in doped crystals missed measurements by more, nearly always falling short, and sometimes had the wrong sign.", "The highest power factor is sought among the dopings of 10¹⁷ to 10²¹ per cm³ that give the coefficient the carriers' own sign, and leave the Fermi level within 0.5 eV of the gap.", "Doping only moves the Fermi level in the static crystal's bands, which is crude at 10²¹ per cm³. Phonon drag and polarons are left out, and whether the crystal can be so doped or so heated isn't calculated."], "caution": "Some of these results are doubtful; see the notes after them.", "structure": {"cell": {"a": 8.599, "b": 5.093, "c": 9.133}, "sites": [["Ba", "4c", 0.0276, 0.25, 0.1766], ["Ca", "4c", 0.1417, 0.25, 0.5759], ["Ge", "4c", 0.2825, 0.25, 0.8931]], "relaxed_in": "r²SCAN", "starting_structure": "a calculated one from the Materials Project"}, "values": {"net_doping_per_cm3": [1e+18, 1e+19, 1e+20, 1e+21], "seebeck_coefficient_microvolt_per_K": {"300 K": [606, 407, 208, 65], "600 K": [615, 481, 285, 119], "900 K": [-166, 380, 342, 163]}, "seebeck_coefficient_with_scattering_by_density_of_states_microvolt_per_K": {"300 K": [588, 390, 193, -9], "600 K": [113, 428, 237, 43], "900 K": [-385, -189, 259, 87]}, "seebeck_coefficient_by_axis_microvolt_per_K": {"a": {"300 K": [611, 412, 211, 49], "600 K": [643, 472, 274, 96], "900 K": [null, 444, 323, 140]}, "b": {"300 K": [603, 405, 205, 64], "600 K": [600, 481, 286, 123], "900 K": [-208, 355, 344, 168]}, "c": {"300 K": [593, 395, 201, 130], "600 K": [564, 526, 335, 174], "900 K": [-294, 299, 389, 205]}}, "conductivity_over_relaxation_time_1e18_per_ohm_m_s": {"300 K": [0.022, 0.22, 2.2, 17], "600 K": [0.02, 0.19, 1.8, 15], "900 K": [0.13, 0.17, 1.4, 12]}, "conductivity_over_relaxation_time_by_axis_1e18_per_ohm_m_s": {"a": {"300 K": [0.029, 0.29, 2.9, 21], "600 K": [0.025, 0.24, 2.4, 17], "900 K": [0.096, 0.2, 1.7, 13]}, "b": {"300 K": [0.031, 0.31, 3.1, 23], "600 K": [0.028, 0.26, 2.6, 21], "900 K": [0.22, 0.26, 2.0, 17]}, "c": {"300 K": [0.0056, 0.055, 0.53, 5.7], "600 K": [0.0061, 0.054, 0.54, 5.9], "900 K": [0.083, 0.073, 0.54, 5.3]}}, "undoped_seebeck_coefficient_microvolt_per_K": {"600 K": -342, "900 K": -247}, "undoped_seebeck_coefficient_with_scattering_by_density_of_states_microvolt_per_K": {"600 K": -567, "900 K": -376}, "undoped_seebeck_coefficient_by_axis_microvolt_per_K": {"a": {"600 K": -62, "900 K": null}, "b": {"600 K": -390, "900 K": -279}, "c": {"600 K": -511, "900 K": -342}}, "undoped_conductivity_over_relaxation_time_1e18_per_ohm_m_s": {"600 K": 0.0098, "900 K": 0.15}, "undoped_conductivity_over_relaxation_time_by_axis_1e18_per_ohm_m_s": {"a": {"600 K": 0.0067, "900 K": 0.1}, "b": {"600 K": 0.016, "900 K": 0.25}, "c": {"600 K": 0.0064, "900 K": 0.099}}, "undoped_carriers_of_each_sign_per_cm3": {"600 K": 1.1e+17, "900 K": 2e+18}, "fermi_level_below_the_valence_band_top_eV": {"300 K": [-0.12, -0.06, 0.01, 0.15], "600 K": [-0.29, -0.17, -0.05, 0.12], "900 K": [-0.42, -0.31, -0.14, 0.07]}, "conductivity_mass_in_electron_masses": {"300 K": [1.3, 1.3, 1.3, 1.7], "600 K": [1.5, 1.5, 1.5, 1.9], "900 K": [1.9, 1.9, 2.0, 2.4]}, "seebeck_mass_in_electron_masses": {"300 K": [2.4, 2.4, 2.2, 2.2], "600 K": [2.1, 2.1, 2.1, 2.2], "900 K": [2.2, 2.2, 2.2, 2.3]}, "highest_power_factor_over_relaxation_time_1e10_W_per_m_K2_s": {"300 K": 9.7, "600 K": 21, "900 K": 32}, "doping_at_that_power_factor_per_cm3": {"300 K": 1e+20, "600 K": 6e+20, "900 K": 1e+21}, "seebeck_coefficient_at_that_power_factor_microvolt_per_K": {"300 K": 178, "600 K": 152, "900 K": 166}, "gap_of_these_bands_eV": 0.68}, "ground_state": {"method": "r²SCAN", "program": "dft", "energy_above_hull_meV_per_atom": 0, "magnetic_order": "none"}, "notes_on_the_results": {"notes": ["The bands are r²SCAN's, corrected by a fit to HSE06's own levels at 36 k-points. Near the edges the fit misses a point that is left out of it by about 8 meV, on average.", "The bands have a gap of 0.68 eV, against a gap of 0.47 eV in r²SCAN with spin–orbit coupling. HSE06 was made self-consistent on a thin k-mesh, which can widen a narrow gap by about 0.05 eV.", "Within 0.3 eV of their top, the valence bands have maxima at Γ (one valley), at a point near k = (0, 0.1, 0.5) (2 valleys, 0.13 eV lower), at Γ (one valley, 0.15 eV lower) and at Γ (one valley, 0.25 eV lower). Here k is in the reciprocal axes of the conventional cell. Valleys with a barrier of under 15 meV between them count as one. Where two bands cross, the interpolation can make the crossing look like a valley.", "The sums count the calculated bands' states within 1.2 eV of the band edges, with BoltzTraP2's limit on the Fermi function's argument (fd._FD_XMAX) set to 60. For the second set, our script finds the mean squared velocity at each energy in bins of 0.005 meV, on up to eight randomly shifted k-meshes.", "BoltzTraP2 interpolated the bands from 358 k-points that symmetry leaves distinct, and misses further points near the edges by about 2 meV. The crystal's lattice planes lie up to 9.1 Å apart, so each k-point near a band edge was put on a line of 12 across the zone, at right angles to those planes. As a check, the sums were repeated with lines of half as many, and with a Fourier series that is smoother from one line to the next, each time with other random shifts. That changes the given tables of Seebeck coefficients and conductivities by 5% or less, with a coefficient's size taken as at least 86 μV/K and at most 500. Any that it changes by over 5%, or doesn't give, is null, as is an axis's coefficient wherever its conductivity is. So is any mass or power factor that rests on one, or itself changes by over 10%, or whose best doping isn't settled.", "The undoped crystal's own electrons and holes change the coefficient by 10 μV/K or more up to 10¹⁸ per cm³ at 600 K and up to 10¹⁹ at 900 K, and the second set's often at heavier doping and lower temperature too. Those values, of which some even have their sign reversed, hang on the gap, and on giving electrons and holes the same relaxation time.", "The undoped values hang on the gap, and the coefficient above all on the assumption that electrons and holes have the same relaxation time. At 300 K so few carriers cross the gap that they aren't given.", "The remaining notes are on the crystal's structure and ground state.", "In r²SCAN, a gap as narrow as this crystal's is often half the real one, or less."]}, "run_times": {"this_property": ["r²SCAN+SOC single point with band energies, 10 runs (12 atoms, 54 k-points): from 18 s (bands at 6 k-points) to 43 s (bands at 62 k-points) on 16 vCPUs, summing to 4.8 min.", "Gaussian-process model of a hybrid's correction to the bands, 3 runs: 2 s each on 4 vCPUs (AMD EPYC), summing to 6 s.", "HSE06+SOC single point with band energies, 2 runs (12 atoms, 8 k-points, light settings): 3.1 min (bands at 12 k-points) and 4.5 min (bands at 18 k-points) on 16 vCPUs (AMD EPYC).", "BoltzTraP2, band interpolation and Boltzmann transport, 3 runs (12 atoms, 14 bands): from 11 s (358 irreducible k-points) to 17 s (245 irreducible k-points) on 4 vCPUs (Intel Xeon), summing to 44 s.", "BoltzTraP2, band interpolation and search for valleys (12 atoms, 14 bands, 151 irreducible k-points): 5 s on 4 vCPUs (Intel Xeon).", "Together these used 3.4 vCPU-hours."]}}